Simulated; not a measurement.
{"formula": "C26H30Co2N16O6", "space_group": "P-1", "property": "band gap and magnetic moments under pressure", "method": {"name": "r²SCAN+rVV10, from cells of slightly less and more volume with the shape and atoms relaxed, at 0 K", "program": "dft", "known_error": "In our tests of r²SCAN on nine mostly stiff crystals without moments, the gap's dE/d ln V was on average 1.0 eV from the measured one and its dE/dP 7 meV per GPa, though a soft crystal's error per GPa can be many times that, and those tests say nothing of a magnet's slopes."}, "notes": ["Its molecules, chains or layers are only weakly bound to one another, so the modulus, and any slope per GPa, is rough.", "The remaining notes are on the crystal's structure and ground state.", "r²SCAN makes azides too stable beside N₂. So an azide can seem stable though the real one would release energy by giving off N₂.", "Without a U, the gap in r²SCAN+rVV10 of a compound with moments on an open d shell can be several times too narrow.", "r²SCAN+rVV10 can choose the wrong magnetic order, or give one to a crystal that really has none."], "caution": "Some of these results are doubtful; see the notes after them.", "values": {"gap_slope_with_pressure_meV_per_GPa": 7.5, "gap_slope_with_log_volume_eV": -0.12, "least_direct_gap_slope_with_log_volume_eV": -0.29, "log_moment_slope_with_log_volume": -0.02, "hydrostatic_bulk_modulus_GPa": 16.1}, "structure": {"cell": {"a": 6.299, "b": 11.83, "c": 11.893, "alpha": 113.8, "beta": 92.69, "gamma": 106.19}, "sites": [["Co", "1a", 0, 0, 0], ["Co", "1d", 0.5, 0, 0], ["C", "2i", 0.007, 0.2378, 0.4498], ["C", "2i", 0.1819, 0.9971, 0.611], ["C", "2i", 0.2321, 0.8332, 0.42], ["C", "2i", 0.2211, 0.3079, 0.8228], ["C", "2i", 0.2774, 0.4055, 0.7839], ["C", "2i", 0.3347, 0.1774, 0.9238], ["C", "2i", 0.3406, 0.5382, 0.1356], ["C", "2i", 0.3634, 0.5405, 0.4395], ["C", "2i", 0.3884, 0.6371, 0.098], ["C", "2i", 0.3849, 0.5817, 0.5678], ["C", "2i", 0.39, 0.2852, 0.8824], ["C", "2i", 0.4526, 0.4102, 0.2315], ["C", "2i", 0.4788, 0.4585, 0.3709], ["O", "2i", 0.1353, 0.1383, 0.9382], ["O", "2i", 0.2075, 0.7216, 0.3406], ["O", "2i", 0.4946, 0.1383, 0.9394], ["N", "2i", 0.0907, 0.6568, 0.83], ["N", "2i", 0.1332, 0.8627, 0.5203], ["N", "2i", 0.1333, 0.7674, 0.8575], ["N", "2i", 0.1797, 0.881, 0.8839], ["N", "2i", 0.3045, 0.0781, 0.1305], ["N", "2i", 0.3311, 0.0758, 0.2303], ["N", "2i", 0.362, 0.0758, 0.3264], ["N", "2i", 0.506, 0.5187, 0.1934], ["H", "2i", -0.0055, 0.332, 0.5116], ["H", "2i", 0.0502, 0.7849, 0.6474], ["H", "2i", 0.0257, 0.0139, 0.6372], ["H", "2i", 0.0467, 0.2498, 0.8067], ["H", "2i", 0.1823, 0.2411, 0.4603], ["H", "2i", 0.1541, 0.427, 0.7365], ["H", "2i", 0.1726, 0.4735, 0.1238], ["H", "2i", 0.2598, 0.5741, 0.3932], ["H", "2i", 0.2946, 0.017, 0.6943], ["H", "2i", 0.2548, 0.6546, 0.0536], ["H", "2i", 0.2809, 0.349, 0.1852], ["H", "2i", 0.2618, 0.0626, 0.5705], ["H", "2i", 0.3371, 0.9202, 0.4121], ["H", "2i", 0.2951, 0.6456, 0.621], ["H", "2i", 0.4345, 0.6452, 0.8055]], "relaxed_in": "r²SCAN+rVV10", "starting_structure": "a measured one from the Crystallography Open Database"}, "ground_state": {"method": "r²SCAN+rVV10", "program": "dft", "energy_above_hull_meV_per_atom": 272, "band_gap_eV": 0.88, "magnetic_order": "ferromagnetic", "kind_of_order_is_decided_in_this_method": false}, "notes_on_the_results": {"notes": ["With 2% less and more volume (steps of 0.02 in ln V), and the shape and atoms relaxed, in the same magnetic order, the pressure changes by +0.35 and −0.29 GPa, which is a bulk modulus of 16.1 GPa. Each 1% of volume changes a by 0.26%, b by 0.15% and c by 0.26%, and the angles too.", "The r²SCAN+rVV10 gap changes by +2 meV when squeezed and by −3 meV when stretched, so dE/d ln V is −0.12 eV and dE/dP is 7.5 meV per GPa.", "The least direct gap changes by +6 meV when squeezed and by −6 meV when stretched, so its dE/d ln V is −0.29 eV and its dE/dP is 18.0 meV per GPa.", "The integral of the spin density's size, which is 0.08 μB per atom, changes by +0.04% when squeezed and by −0.04% when stretched, so d ln m/d ln V is −0.02. The net moment doesn't change.", "A slope of under 1 eV in the volume is within the method's error, so even its sign is unsure.", "The remaining notes are on the crystal's structure and ground state.", "Its volume ends 7% smaller than in the measured structure from which it began. The calculation leaves out thermal and zero-point expansion.", "The magnetic order is undecided, since the lowest states are too close to rank with confidence."]}, "run_times": {"this_property": ["r²SCAN+rVV10 relaxation in a fixed cell, 11 runs (80 atoms, 60 k-points, spin-polarised): from 2.9 min (6 steps) to 23 min (11 steps) on 16 vCPUs, summing to 1.8 h.", "r²SCAN+rVV10 single point with band energies, 3 runs (80 atoms, 60 k-points, bands at 51 k-points, spin-polarised): 2.2 to 5.0 min each on 16 vCPUs (Intel Xeon), summing to 10 min.", "Together these used 31 vCPU-hours."]}}